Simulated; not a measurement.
{"formula": "Nb5H4", "space_group": "I4/m", "property": "orbital make-up of the electronic states", "method": {"name": "r²SCAN, with Löwdin's projections of the states", "program": "our DFT code", "known_error": "In our tests on 61 crystals, our DFT code and VASP agreed within 0.05 eV on a centre and 1 point on a share nine times in ten, but another choice of orbitals often changes a share by 10 to 60% of itself, and typically moves a centre by 0.1 eV, or by 0.3 for an early metal's d and 0.7 for a metal's p."}, "notes": ["Our DFT code projects the states on free atoms' orbitals, made orthogonal by Löwdin's method, and our own script averages over energy, so counts and shares are approximate.", "A shell's centre is the mean energy of the middle 80% of its filled states, over all its element's atoms, and its marks are the means around their 10% and 90% points. Its count includes its share of the bonds, so a formally empty shell has one too.", "Energies are from the Fermi level, and states are counted down to −12 eV, or −17 for Nb 4d. A shell may have gaps between its marks, so its centre is a mean and needn't be a level. Weight in a distant band can pull a mark far out, and the centre too.", "Densities of states are of both spins, and are converged to about 5%, except beside narrow peaks and in dips. Those at the Fermi level are averaged over about 0.1 eV, so beside a steep edge they take in its tail.", "The rest of the states lies in shells that aren't named, such as most elements' outer s, or in no orbital, as between the atoms. Most metals' empty p shells aren't projected on, so their neighbours' counts and shares take in part of that weight."], "values": {"filled_shells": {"Nb 4d": {"electrons_per_atom": 4.2, "centre_eV": -2.07, "lower_mark_eV": -5.9, "upper_mark_eV": -0.6}, "H 1s": {"electrons_per_atom": 1.0, "centre_eV": -6.92, "lower_mark_eV": -8.1, "upper_mark_eV": -3.9}}, "states_at_the_fermi_level_per_eV_per_atom": 0.2, "mean_states_per_eV_per_atom_in_ranges_from_the_fermi_level": {"−1.5 to 0 eV": 0.7, "−0.3 to 0 eV": 0.27, "0 to 0.3 eV": 0.2, "0 to 1.5 eV": 0.34}, "shares_at_the_fermi_level_percent": {"Nb 4d": 90, "H 1s": 3, "the rest": 8}, "states_at_the_fermi_level_per_eV_per_atom_of_its_element": {"Nb 4d": 0.32, "H 1s": 0.011}}, "structure": {"cell": {"a": 7.683, "c": 3.447}, "sites": [["Nb", "2a", 0, 0, 0], ["Nb", "8h", 0.201, 0.4004, 0], ["H", "8h", 0.0006, 0.7487, 0]], "relaxed_in": "r²SCAN", "starting_structure": "a calculated one from the Alexandria database"}, "ground_state": {"method": "r²SCAN", "program": "our DFT code", "energy_above_hull_meV_per_atom": 27, "magnetic_order": "none"}, "notes_on_the_results": {"notes": ["Within 1.5 eV of the Fermi level the density of states, per eV and atom and averaged over about 0.1 eV, is highest (1.07) at −0.95 eV. It stays above half of that from −2.28 to −0.43 eV, which reaches beyond those 1.5 eV. Within 1.5 eV of the Fermi level it is lowest (0.20) at +0.05 eV."]}, "run_times": {"this_property": ["Our DFT code, r²SCAN single point with density of states (9 atoms, 11×11×11 k-mesh, 21×21×21 k-mesh for the density of states): 47 s on 16 vCPUs (Intel Xeon)."]}}